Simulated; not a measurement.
{"formula": "K2CrO4", "space_group": "Pnma", "property": "the optical frequencies, with the atoms that move in each", "method": {"name": "lattice dynamics at Γ, starting from the crystal as relaxed in SCAN", "program": "VASP 6.6.1", "run_in": "SCAN", "as_run": ["VASP calculated the vibrations at Γ from displacements in SCAN, for the relaxed crystal."], "in_general": "The harmonic frequencies at the zone centre of the primitive cell are calculated in the ground state's own method and magnetic order, for a metal or an insulator. They leave out the longitudinal shift, anharmonicity and the rest of the zone, so they can't show that a crystal is stable. Against 15 or more crystals' measurements, r²SCAN's and HSE06's highest frequency was typically 2 or 3% off, more if soft. Our DFT code gives the force constants, or VASP the forces on displaced atoms, from which our own scripts take them. The scripts impose the crystal's symmetry and the acoustic sum rule, and find the modes."}, "notes": ["VASP calculated the vibrations at Γ from displacements in SCAN, for the relaxed crystal."], "values": {"lowest_optical_vibration_at_Γ_in_cm⁻¹": 23, "highest_vibration_at_Γ_without_the_longitudinal_shift_in_cm⁻¹": 982}, "structure": {"cell": {"a": 7.595, "b": 5.82, "c": 10.282}, "sites": [["K", "4c", 0.0136, 0.25, 0.1974], ["K", "4c", 0.3365, 0.25, 0.9152], ["Cr", "4c", 0.2705, 0.25, 0.5779], ["O", "4c", 0.1997, 0.25, 0.4269], ["O", "4c", 0.4855, 0.25, 0.5816], ["O", "8d", 0.1946, 0.0204, 0.651]], "relaxed_in": "SCAN", "starting_structure": "a measured one from the Crystallography Open Database"}, "notes_on_the_results": {"notes": ["Optical vibrations at Γ in cm⁻¹, each with the element that has the largest share of its kinetic energy: 23 (56% O), 36 (55% O), 45 (72% O), 56 (53% O), 58 (90% O), 61 (38% K), 67 (76% O), 69 (54% K), 71 (56% O), 78 (61% O), 87 (81% K), 88 (36% O), 88 (38% K), 96 (78% O), 96 (78% K), 97 (77% K), 100 (63% K), 101 (41% O), 110 (62% K), 112 (71% O), 113 (67% K), 115 (61% K), 115 (90% O), 116 (40% K), 117 (58% O), 120 (65% K), 125 (59% O), 125 (76% K), 125 (63% O), 126 (69% O), 136 (59% K), 141 (93% K), 143 (62% K), 145 (51% K), 147 (62% K), 148 (60% K), 149 (67% K), 150 (75% K), 163 (73% K), 164 (80% K), 169 (85% K), 172 (67% K), 179 (62% K), 184 (81% K), 185 (89% K), 352 (100% O), 354 (99% O), 358 (100% O), 360 (99% O), 361 (99% O), 362 (100% O), 365 (99% O), 372 (99% O), 398 (76% O), 400 (75% O), 402 (77% O), 403 (75% O), 405 (78% O), 406 (77% O), 406 (78% O), 410 (78% O), 416 (78% O), 417 (79% O), 419 (80% O), 420 (78% O), 911 (79% O), 913 (93% O), 916 (98% O), 918 (97% O), 922 (87% O), 927 (66% O), 927 (66% O), 928 (66% O), 930 (66% O), 931 (73% O), 934 (70% O), 936 (69% O), 953 (66% O), 955 (68% O), 969 (67% O), 982 (69% O). In a polar crystal these are the transverse frequencies.", "Each element's frequency in cm⁻¹, if one of its atoms moved in every primitive cell, all in step, with the other atoms held, as a root mean square over sites and directions: K 130, Cr 581 and O 525. The root mean square of all the frequencies at Γ, with the three acoustic ones as zero, is 459 cm⁻¹."]}, "run_times": {"this_calculation": ["VASP, SCAN forces in one displaced cell for Γ phonons, 26 runs (28 atoms, 24 k-points): 6.1 to 13 min each on 16 vCPUs, summing to 4.0 h."]}}